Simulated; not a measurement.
{"formula": "Fe5Ge3", "space_group": "C2/c", "property": "relaxed structure and formation energy", "method": {"name": "r²SCAN", "program": "dft", "known_error": "On magnetic metals in our tests, it missed measured formation enthalpies by 0.08 eV per atom and volumes by 2% on average. Its competing phases and elements may have used one too. Put on one zero, their energies agreed within 0.13 meV per atom in nine of ten, but about one magnetic run in fifty ended in another state."}, "notes": ["A learned potential took the relaxation's first steps, and DFT finished it. No distortion of lower symmetry was looked for, except any that an order of spins or orbitals brings, so the crystal may be unstable against one.", "The hull is built from a list of measured and predicted phases of these elements, in the same method. Most of those were relaxed by a learned potential and then loosely by DFT, which in a few left the potential's cell as it was.", "In our tests the cohesive energies of 22 transition metals missed by 0.4 eV per atom on average, and a compound carries its elements' errors in proportion.", "The states at the Fermi level are averaged over about 0.1 eV.", "A label such as Fe1 counts that element's sites, in the structure's order.", "The formation energy is relative to ferromagnetic bcc Fe and diamond Ge.", "r²SCAN puts the magnetic metals Cr, Fe and Co too low in energy beside many of their compounds, so one that has been made can seem unstable, most of all where that element is among its competing phases. In our tests, the formation energies of CoSb, Co₂P, Zr₂Co, HfCo₂, FeGe, FeSi and Cr₃Si lay about 0.1 to 0.2 eV per atom above measured ones, but those of Pt's alloys with Cr or Fe (CrPt₃, FePt, FePt₃ and Fe₃Pt) lay about as far below.", "r²SCAN can give a metal moments that are too large, or that the real one lacks, and can choose the wrong order."], "caution": "Some of these results are doubtful; see the notes after them.", "values": {"formation_energy_eV_per_atom": -0.003, "energy_above_hull_meV_per_atom": 60, "cohesive_energy_eV_per_atom": 4.37, "band_gap_eV": 0.0, "states_at_fermi_level_per_eV_per_atom": 0.5, "unenhanced_sommerfeld_coefficient_mJ_per_K2_per_mol_of_atoms": 1.17, "density_g_per_cm3": 7.9, "volume_Å3_per_atom": 13.06, "magnetic_order": "ferromagnetic", "kind_of_order_is_decided_in_this_method": true, "net_moment_μB_per_formula_unit": 12.27, "dimensions_of_bonding": 3, "is_polar": false, "nearest_neighbours_Å": {"Fe–Ge": 2.42, "Fe–Fe": 2.49}, "neighbours": {"Fe1": "6 Fe (2 at 2.49, 2 at 2.62 and 2 at 2.64 Å) and 6 Ge (2 at 2.55, 2 at 2.57 and 2 at 2.86 Å)", "Fe2": "6 Fe at 2.49 to 2.69 Å and 6 Ge at 2.55 to 2.86 Å", "Fe3": "5 Ge at 2.42 to 2.59 Å and 6 Fe at 2.52 to 2.69 Å", "Ge1": "10 Fe at 2.49 to 2.66 Å", "Ge2": "9 Fe at 2.42 to 2.86 Å and 1 Ge at 2.85 Å"}, "lowest_mixture_of_other_formulas": [{"formula": "Fe3Ge", "space_group": "Pm-3m", "share_of_atoms": 0.833, "formation_energy_eV_per_atom": -0.075, "structure_is_from": "the Materials Project"}, {"formula": "Ge", "share_of_atoms": 0.167}], "energy_above_that_mixture_meV_per_atom": 60}, "measured": ["Measured on Fe5Ge3 (B8_2, P63/mmc): saturation moment per atom 1 μB (0 K)."], "structure": {"cell": {"a": 10.78, "b": 6.905, "c": 6.425, "beta": 119.07}, "sites": [["Fe", "4c", 0.25, 0.25, 0], ["Fe", "8f", 0.0886, 0.2316, 0.1744], ["Fe", "8f", 0.1763, 0.0929, 0.5856], ["Ge", "4e", 0, 0.8925, 0.25], ["Ge", "8f", 0.1378, 0.4399, 0.548]], "relaxed_in": "r²SCAN", "before_relaxation": {"source": "a guess, made by putting other elements into another crystal's structure, and relaxing or resizing it with learned potentials", "space_group": "C2/c", "cell": {"a": 10.773, "b": 6.884, "c": 6.414, "beta": 119.57}, "sites": [["Fe", "4c", 0.25, 0.25, 0], ["Fe", "8f", 0.087, 0.2333, 0.1726], ["Fe", "8f", 0.1778, 0.0931, 0.5847], ["Ge", "4e", 0, 0.893, 0.25], ["Ge", "8f", 0.1376, 0.4396, 0.5479]]}}, "notes_on_the_results": {"notes": ["Learned potentials relaxed some other structures of this formula and put them higher, and DFT didn't calculate them, so one may still be lower. The nearest is in space group P6_3/mcm, and is estimated to lie about 55 meV per atom higher.", "The relaxed crystal is itself among the listed phases, one built by analogy with a form of Ni₅Ge₃."]}, "run_times": {"relaxation_and_ground_state": ["The learned potential PET-OMat, first guess at the structure, which DFT may not use (16 atoms): 10 s on 4 vCPUs (AMD EPYC).", "r²SCAN single point (16 atoms, 48 k-points, spin-polarised): 18 s on 4 vCPUs (AMD EPYC).", "r²SCAN single point, 25 runs: from 10 s (16 atoms, 6×6×6 k-mesh, light settings) to 2.2 min (32 atoms, 224 k-points, spin-polarised) on 16 vCPUs, summing to 16 min.", "r²SCAN relaxation, 8 runs (spin-polarised): from 38 s (16 atoms, 192 k-points, 3 steps) to 3.8 min (64 atoms, 48 k-points, 9 steps) on 16 vCPUs, summing to 13 min.", "r²SCAN single point with band energies (16 atoms, 448 k-points, bands at 282 k-points, spin-polarised): 73 s on 16 vCPUs (AMD EPYC).", "Together these used 8.2 vCPU-hours."]}}